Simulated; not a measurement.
{"formula": "C12H10CuN4O11", "space_group": "P-1", "property": "electric field gradients and quadrupole couplings", "method": {"name": "r²SCAN+rVV10", "program": "dft", "known_error": "In our tests on 74 crystals, none a known magnet or with a U, 83 quadrupole couplings lay typically 10% from the measured ones, but small ones can be far off, and in four salts with nearly degenerate d orbitals Fe's Mössbauer splittings were mostly 1.6 to 3 times too large."}, "notes": ["The gradients are for atoms at rest. Vzz is the tensor's principal value of largest size. A coupling is the size of eQVzz/h, for the isotope's tabulated quadrupole moment Q (Stone, IAEA, INDC(NDS)-0833, 2021). A site's number counts its element's sites in the structure's order.", "The gradients are those of the magnetic state, whose order, uneven filling of the orbitals or slight distortion can give a site a gradient or an asymmetry that the structure's symmetry forbids. Where it makes a site's atoms differ, the largest is given. An NQR line leaves out the hyperfine field of that order, which would split it.", "Our tests had no ²H, and no ¹⁴N in a molecule. Where water or a CH₃, NH₃ or NH₄ group turns, a measured coupling is an average, and can be far smaller.", "The remaining notes are on the crystal's structure and ground state.", "Without a U, the gap in r²SCAN+rVV10 of a compound with moments on an open d shell can be several times too narrow.", "r²SCAN+rVV10 can choose the wrong magnetic order, or give one to a crystal that really has none."], "caution": "Some of these results are doubtful; see the notes after them.", "structure": {"cell": {"a": 6.169, "b": 9.657, "c": 13.549, "alpha": 76.59, "beta": 82.87, "gamma": 80.03}, "sites": [["Cu", "2i", 0.2226, 0.3732, 0.2902], ["C", "2i", 0.0281, 0.9078, 0.8392], ["C", "2i", 0.09, 0.1608, 0.2107], ["C", "2i", 0.1371, 0.6206, 0.8375], ["C", "2i", 0.2072, 0.8275, 0.8892], ["C", "2i", 0.2805, 0.0878, 0.2669], ["C", "2i", 0.2632, 0.6819, 0.8889], ["C", "2i", 0.3383, 0.9021, 0.94], ["C", "2i", 0.3703, 0.9448, 0.2718], ["C", "2i", 0.3557, 0.2673, 0.6671], ["C", "2i", 0.3634, 0.0272, 0.6218], ["C", "2i", 0.4491, 0.113, 0.6721], ["C", "2i", 0.4607, 0.8845, 0.6311], ["O", "2i", 0.038, 0.5847, 0.5859], ["O", "2i", 0.0667, 0.8108, 0.5285], ["O", "2i", 0.1045, 0.579, 0.2459], ["O", "2i", 0.1626, 0.7655, 0.1277], ["O", "2i", 0.2291, 0.3215, 0.5925], ["O", "2i", 0.2671, 0.024, 0.9531], ["O", "2i", 0.2701, 0.6491, 0.456], ["O", "2i", 0.3571, 0.5564, 0.1216], ["O", "2i", 0.4446, 0.4278, 0.3631], ["O", "2i", 0.4001, 0.3327, 0.7275], ["O", "2i", 0.4694, 0.1704, 0.0365], ["N", "2i", 0.0348, 0.3021, 0.2109], ["N", "2i", 0.1263, 0.6846, 0.5219], ["N", "2i", 0.2119, 0.636, 0.1622], ["N", "2i", 0.3674, 0.1713, 0.3142], ["H", "2i", 0.0148, 0.9788, 0.1601], ["H", "2i", 0.1614, 0.4248, 0.5926], ["H", "2i", 0.1744, 0.5079, 0.8336], ["H", "2i", 0.2236, 0.0687, 0.5767], ["H", "2i", 0.3031, 0.8776, 0.233], ["H", "2i", 0.3622, 0.4751, 0.416], ["H", "2i", 0.4004, 0.6175, 0.9281], ["H", "2i", 0.3913, 0.1128, 0.0015], ["H", "2i", 0.4003, 0.8124, 0.5943], ["H", "2i", 0.5201, 0.5063, 0.32]], "relaxed_in": "r²SCAN+rVV10", "starting_structure": "a measured one from the Crystallography Open Database"}, "values": {"sites": {"Cu": {"Vzz_1e21_V_per_m2": -11.1, "asymmetry": 0.05, "Vzz_axis": "at 82° to its shortest bond (to N)", "isotope": "63Cu", "quadrupole_coupling_size_MHz": 59.2, "highest_NQR_line_MHz": 29.6}, "C1": {"Vzz_1e21_V_per_m2": 3.51, "asymmetry": 0.24}, "C2": {"Vzz_1e21_V_per_m2": -2.27, "asymmetry": 0.92}, "C3": {"Vzz_1e21_V_per_m2": 3.16, "asymmetry": 0.95}, "C4": {"Vzz_1e21_V_per_m2": 3.17, "asymmetry": 0.42}, "C5": {"Vzz_1e21_V_per_m2": -2.3, "asymmetry": 0.94}, "C6": {"Vzz_1e21_V_per_m2": 3.75, "asymmetry": 0.26}, "C7": {"Vzz_1e21_V_per_m2": 3.7, "asymmetry": 0.68}, "C8": {"Vzz_1e21_V_per_m2": 3.42, "asymmetry": 0.21}, "C9": {"Vzz_1e21_V_per_m2": 3.6, "asymmetry": 0.71}, "C10": {"Vzz_1e21_V_per_m2": 3.46, "asymmetry": 0.16}, "C11": {"Vzz_1e21_V_per_m2": 3.24, "asymmetry": 0.38}, "C12": {"Vzz_1e21_V_per_m2": 3.34, "asymmetry": 0.94}, "O1": {"Vzz_1e21_V_per_m2": 22.1, "asymmetry": 0.43, "isotope": "17O", "quadrupole_coupling_size_MHz": 13.7, "highest_NQR_line_MHz": 3.97}, "O2": {"Vzz_1e21_V_per_m2": -21.1, "asymmetry": 0.96, "isotope": "17O", "quadrupole_coupling_size_MHz": 13.0, "highest_NQR_line_MHz": 3.47}, "O3": {"Vzz_1e21_V_per_m2": 21.5, "asymmetry": 0.25, "isotope": "17O", "quadrupole_coupling_size_MHz": 13.3, "highest_NQR_line_MHz": 3.95}, "O4": {"Vzz_1e21_V_per_m2": 20.6, "asymmetry": 0.99, "isotope": "17O", "quadrupole_coupling_size_MHz": 12.8, "highest_NQR_line_MHz": 3.38}, "O5": {"Vzz_1e21_V_per_m2": 12.5, "asymmetry": 0.12, "isotope": "17O", "quadrupole_coupling_size_MHz": 7.72, "highest_NQR_line_MHz": 2.31}, "O6": {"Vzz_1e21_V_per_m2": -13.3, "asymmetry": 0.33, "isotope": "17O", "quadrupole_coupling_size_MHz": 8.21, "highest_NQR_line_MHz": 2.41}, "O7": {"Vzz_1e21_V_per_m2": 21.1, "asymmetry": 0.86, "isotope": "17O", "quadrupole_coupling_size_MHz": 13.0, "highest_NQR_line_MHz": 3.53}, "O8": {"Vzz_1e21_V_per_m2": 20.8, "asymmetry": 0.93, "isotope": "17O", "quadrupole_coupling_size_MHz": 12.9, "highest_NQR_line_MHz": 3.44}, "O9": {"Vzz_1e21_V_per_m2": -11.9, "asymmetry": 0.72, "isotope": "17O", "quadrupole_coupling_size_MHz": 7.4, "highest_NQR_line_MHz": 2.05}, "O10": {"Vzz_1e21_V_per_m2": -14.2, "asymmetry": 0.22, "isotope": "17O", "quadrupole_coupling_size_MHz": 8.79, "highest_NQR_line_MHz": 2.61}, "O11": {"Vzz_1e21_V_per_m2": 12.2, "asymmetry": 0.14, "isotope": "17O", "quadrupole_coupling_size_MHz": 7.53, "highest_NQR_line_MHz": 2.25}, "N1": {"Vzz_1e21_V_per_m2": -5.8, "asymmetry": 0.1, "isotope": "14N", "quadrupole_coupling_size_MHz": 2.87, "highest_NQR_line_MHz": 2.22}, "N2": {"Vzz_1e21_V_per_m2": 0.84, "asymmetry": 0.14, "isotope": "14N", "quadrupole_coupling_size_MHz": 0.416, "highest_NQR_line_MHz": 0.326}, "N3": {"Vzz_1e21_V_per_m2": 0.82, "asymmetry": 0.16, "isotope": "14N", "quadrupole_coupling_size_MHz": 0.407, "highest_NQR_line_MHz": 0.321}, "N4": {"Vzz_1e21_V_per_m2": -5.7, "asymmetry": 0.09, "isotope": "14N", "quadrupole_coupling_size_MHz": 2.82, "highest_NQR_line_MHz": 2.17}, "H1": {"Vzz_1e21_V_per_m2": 2.7, "asymmetry": 0.05, "isotope": "2H", "quadrupole_coupling_size_MHz": 0.187, "highest_NQR_line_MHz": 0.143}, "H2": {"Vzz_1e21_V_per_m2": 2.33, "asymmetry": 0.11, "isotope": "2H", "quadrupole_coupling_size_MHz": 0.161, "highest_NQR_line_MHz": 0.125}, "H3": {"Vzz_1e21_V_per_m2": 2.71, "asymmetry": 0.06, "isotope": "2H", "quadrupole_coupling_size_MHz": 0.187, "highest_NQR_line_MHz": 0.143}, "H4": {"Vzz_1e21_V_per_m2": 2.74, "asymmetry": 0.04, "isotope": "2H", "quadrupole_coupling_size_MHz": 0.189, "highest_NQR_line_MHz": 0.144}, "H5": {"Vzz_1e21_V_per_m2": 2.74, "asymmetry": 0.06, "isotope": "2H", "quadrupole_coupling_size_MHz": 0.189, "highest_NQR_line_MHz": 0.145}, "H6": {"Vzz_1e21_V_per_m2": 3.52, "asymmetry": 0.11, "isotope": "2H", "quadrupole_coupling_size_MHz": 0.243, "highest_NQR_line_MHz": 0.189}, "H7": {"Vzz_1e21_V_per_m2": 2.85, "asymmetry": 0.05, "isotope": "2H", "quadrupole_coupling_size_MHz": 0.197, "highest_NQR_line_MHz": 0.15}, "H8": {"Vzz_1e21_V_per_m2": 2.11, "asymmetry": 0.17, "isotope": "2H", "quadrupole_coupling_size_MHz": 0.146, "highest_NQR_line_MHz": 0.116}, "H9": {"Vzz_1e21_V_per_m2": 2.79, "asymmetry": 0.04, "isotope": "2H", "quadrupole_coupling_size_MHz": 0.193, "highest_NQR_line_MHz": 0.147}, "H10": {"Vzz_1e21_V_per_m2": 3.04, "asymmetry": 0.12, "isotope": "2H", "quadrupole_coupling_size_MHz": 0.21, "highest_NQR_line_MHz": 0.164}}}, "ground_state": {"method": "r²SCAN+rVV10", "program": "dft", "energy_above_hull_meV_per_atom": 372, "magnetic_order": "ferromagnetic", "kind_of_order_is_decided_in_this_method": false}, "notes_on_the_results": {"notes": ["By Löwdin's projections, Cu's d orbitals hold 9.30 electrons, and dxy + dx²−y² − (dxz + dyz)/2 − dz² is −0.57, with z along the axis of Vzz. These counts move charge from anions to cations, so they compare only between sites with like neighbours, and to about 0.03 electron. A positive imbalance makes Vzz more positive, but uneven p orbitals, which aren't counted, often outweigh it.", "Where the asymmetry is near 1, Vzz's sign and axis say little.", "The remaining notes are on the crystal's structure and ground state.", "Its volume ends 5% smaller than in the measured structure from which it began. The calculation leaves out thermal and zero-point expansion.", "The magnetic order is undecided, since the lowest states are too close to rank with confidence."]}, "run_times": {"this_property": ["r²SCAN+rVV10 single point with electric field gradients (76 atoms, 64 k-points, spin-polarised): 2.6 min on 16 vCPUs (Intel Xeon).", "r²SCAN+rVV10 single point (76 atoms, 64 k-points, spin-polarised): 5.2 min on 16 vCPUs (Intel Xeon).", "Together these used 2.1 vCPU-hours."]}}